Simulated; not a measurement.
{"formula": "BaNb4O11", "space_group": "P6_322", "property": "lattice thermal conductivity", "of": {"temperature_K": 300}, "method": {"name": "harmonic phonons by finite displacements in r²SCAN", "program": "Our DFT code for the forces and phonopy 4.13 for the interpolation, with our own scripts for the force constants and sums", "known_error": "In our tests of r²SCAN, 11 of 136 crystals with a measured structure had an imaginary mode, and in 7 crystals whose lowest mode was at 20i to 73i cm⁻¹, VASP's lay within 9 cm⁻¹ of it."}, "notes": ["The remaining notes are on the crystal's structure and ground state.", "In a wide-gap oxide of Ti, V, Nb, Ta, Mo or W, the gap in r²SCAN is typically 0 to 15% below the measured edge of absorption, by our tests."], "caution": "Some of these results are doubtful; see the notes after them.", "values": {"conductivity_W_per_m_K": null}, "structure": {"cell": {"a": 6.335, "c": 12.458}, "sites": [["Ba", "2c", "1/3", "2/3", 0.25], ["Nb", "2d", "1/3", "2/3", 0.75], ["Nb", "6g", 0.6474, 0, 0], ["O", "4f", "1/3", "2/3", 0.0329], ["O", "6g", 0.2405, 0, 0], ["O", "12i", 0.0716, 0.437, 0.6519]], "relaxed_in": "r²SCAN", "starting_structure": "a calculated one from the Materials Project"}, "ground_state": {"method": "r²SCAN", "program": "our DFT code", "energy_above_hull_meV_per_atom": 22, "magnetic_order": "none"}, "notes_on_the_results": {"notes": ["No conductivity was calculated, since the Boltzmann equation needs every phonon to be real.", "There are imaginary modes at 1 of the 4 wavevectors that were calculated. The lowest calculated mode is 37i cm⁻¹ at M. It has 79% of its kinetic energy on Nb and 20% on O, and moves the atoms mostly perpendicular to c. O moves furthest. So the crystal would distort at 0 K, unless zero-point motion prevents it. Heat can make such a structure stable, which harmonic phonons can't show."]}, "run_times": {"this_property": ["Our DFT code, r²SCAN single point, 82 runs: from 32 s (32 atoms, 144 k-points) to 2.7 min (64 atoms, 72 k-points) on 16 vCPUs (AMD EPYC), summing to 2.4 h.", "Our DFT code, r²SCAN DFPT permittivity and Born charges with their ground state (32 atoms, 32 k-points, further k-points of its own for the field's response): 31 s on 16 vCPUs (AMD EPYC).", "phonopy, phonon spectrum and thermal properties from given force constants (32 atoms): 6 s on 4 vCPUs (AMD EPYC).", "phonopy, phonon density of states from given force constants (32 atoms): 3 s on 4 vCPUs (AMD EPYC).", "Together these used 38 vCPU-hours."]}}